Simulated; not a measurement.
{"formula": "KNaAgCl3", "space_group": "P2_1/m", "property": "Bader charges", "method": {"name": "r²SCAN+rVV10, with Bader's analysis of the density", "program": "our DFT code", "known_error": "In our tests on over 100 crystals, our DFT code's and VASP's mean charges of an element differed by 0.01 e in the median, and by about 0.3 e at most, in perchlorates, where our DFT code's match a calculation with all the electrons."}, "notes": ["Sites are numbered by element in the order of the structure's list, and are given only where an element's atoms differ by 0.05 e or more.", "A Bader charge is not an oxidation state: in a salt it's usually smaller, and in an alloy it also counts how the atoms share the space.", "Our own script averages the atoms' charges, and gives any maximum of the density on a bond between two like atoms of a non-metal or metalloid to those atoms.", "The remaining notes are on the crystal's structure and ground state.", "r²SCAN+rVV10 puts Cu's and Ag's filled d levels too high, so such a compound's gap is typically 1 to 2 eV too narrow, and can close."], "values": {"mean_charges_e": {"K": 0.86, "Na": 0.88, "Ag": 0.51, "Cl": -0.75}, "charges_of_unlike_sites_e": {"Cl1": -0.76, "Cl2": -0.85, "Cl3": -0.63}, "mean_basin_volumes_Å3": {"K": 20.9, "Na": 9.1, "Ag": 20.5, "Cl": 32.8}}, "structure": {"cell": {"a": 8.138, "b": 4.122, "c": 9.393, "beta": 107.42}, "sites": [["K", "2e", 0.2198, 0.25, 0.2322], ["Na", "2e", 0.6667, 0.25, 0.1301], ["Ag", "2e", 0.1102, 0.25, 0.5966], ["Cl", "2e", 0.0915, 0.25, 0.8618], ["Cl", "2e", 0.5352, 0.25, 0.8312], ["Cl", "2e", 0.7513, 0.25, 0.4869]], "relaxed_in": "r²SCAN+rVV10", "starting_structure": "a calculated one from the Alexandria database"}, "ground_state": {"method": "r²SCAN+rVV10", "program": "our DFT code", "energy_above_hull_meV_per_atom": 47, "magnetic_order": "none"}, "run_times": {"this_property": ["Our DFT code, r²SCAN+rVV10 single point with Bader charges (12 atoms, 144 k-points): 14 s on 16 vCPUs (Intel Xeon)."]}}